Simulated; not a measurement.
{"defect": "a vacancy of N", "passivant": "H", "place": "1.4 Å into the GaN from interface 1, the Ga face, (0001), of GaN under Si₃N₄", "stack": "Si₃N₄ on the polar faces of GaN", "series": ["the passivants of one N vacancy (at N133, a vacancy of N) in a stack of Si₃N₄ on the polar faces of GaN, by the passivant", "H at the N vacancy of GaN in a stack of Si₃N₄ on the polar faces of GaN, by its depth at interface 1, the Ga face, (0001), of GaN under Si₃N₄", "H, at the vacancy that N133 leaves in a stack of Si₃N₄ on the polar faces of Al₀.₂₅Ga₀.₇₅N, and in stacks of the same bonding, by the channel's share of Al"], "model": "The clean cell has 292 atoms and is 11.5 × 11.5 Å in the plane. It repeats 12 Å of GaN and 11 Å of amorphous Si₃N₄, with no vacuum. In the plane the GaN has r²SCAN's lattice constant (a = 3.184 Å). The film is one small network of about 3.0 g/cm³, which stands in for the glass. 10% of its atoms are H, which its band edges and permittivity leave out. Interface 1 has 13 Ga–N bonds to the film. Interface 2 has seven N–Si bonds to the film, with three threefold N atoms left unbonded to it. Both faces' bonding was chosen by counting electrons, to fill every bond and to offset the crystal's polarisation. In r²SCAN the highest filled level, which lies mostly on N in the film, is 0.4 eV over the channel's valence edge. The cell has one twofold N atom, five fourfold N atoms and one fivefold Si atom. The cell is one of 48 networks that were annealed by switching bonds under a model of springs, with 21 H atoms on chosen sorts of site. The learned potential PET-MAD relaxed the lowest, and r²SCAN chose among eight for a low energy, a clean gap, a small field in the channel and a usual density. The cell was aged until 47 anneals and pushes with PET-MAD proposed nothing that r²SCAN put 0.01 eV lower. r²SCAN then relaxed its atoms and its period. A real interface has many local structures, and this is only one.", "method": "Plane-wave PAW DFT in our DFT code, with waves that fade out about a cutoff of 510 eV and end at 561, the one k-point (¼, ¼, ¼) and 0.01 eV of Gaussian smearing. The meta-GGA r²SCAN and the screened hybrid HSE06 each relaxed all the atoms, at a fixed lattice. The learned potential PET-MAD, which knows no charge, relaxed 86 starts of the bare defect and 40 with the passivant, and proposed their forms. Rough neutral single points, and then the relaxed states' orbitals, suggested which charges could be stable with the Fermi level between about 0.0 and 4.8 eV on HSE06's scale below. No charge past ±4 was tried, nor past ±2 in a cell that differs from the clean one only by an O atom or an added H. r²SCAN relaxed the likeliest forms, and any that were built by rule, with the charge +3, +2, +1, 0, −1, −2, −3 or −4 when bare and +2, +1, 0, −1, −2, −3 or −4 with the passivant. In each charge that the bare defect or the passivated one held, it also relaxed any new form among the lowest two that another learned potential found from those forms and 32 or more distortions. For the bare and the passivated defect that search had two rounds, whose starts and forms are counted together, repeats included. The second had more and other distortions, and handed up to twice as many forms to r²SCAN. Since the first binding energies suggested that the two cells had settled differently, each was then also started from the other's stable states, with the passivant taken out or put in as ions. At the last, a form in which the passivant had left the vacancy also counted if its charge lay at either of them. Where the passivant lay over 1.2 Å above or below the vacancy, and the fitted dipole put the charge towards that, the model of the images was centred where that dipole was least, of five points from one to the other. HSE06 relaxed the lowest of them, and further starts. Each charge's lowest state was then solved again with a free spin and a search for lower electronic states. A charge counts only if it stays at the defect, and its periodic images are removed by this study's own solution of Komsa and Pasquarello's model for layered dielectrics. The single points are only of the charges that HSE06 holds. So small a cell can't show a shallow level. A layer's band edges are calculated apart, in the same functional on a k-mesh, and lined up by the potential at its inner atoms. They are the bulk material's, and lack a thin layer's confinement, though a monolayer's are those of the lone sheet. A crystal's have r²SCAN's shift from spin–orbit coupling, which nothing else has, and a glass's lie in the tails of its bands. No energy has vibrations or temperature.", "known_errors": "Against 10 measured activation energies of H₂'s reaction with dangling bonds and of the H's loss, with zero-point terms, HSE06 was 0.35 eV off on average (16% of their size). That missed our marks, but beat predicting no change between like cases. The others' mean misses were: HISS 0.36 eV (17%), r²SCAN 0.39 eV (18%). At the Si and Ge of a channel, its barriers counted from H₂ in the gas were on average 0.33 eV too low (21%), and its energies to free an H atom 0.48 eV too high (18%). Some of the measured barriers count from H₂ dissolved in the oxide, which could move that first error by 0.1 eV (6%) either way. Those are all in Si, SiGe, SiC or SiO₂, and no other material's, passivant's or step's energy was checked. r²SCAN's anharmonic X–H stretches were on average 2.6% from 12 measured ones, some of them on free surfaces. That failed our check, as it did no better between like cases than predicting no change. Against 10 measured levels of dangling bonds at Si and SiC under SiO₂, HSE06 was 0.58 eV off on average (28% of the gap). That failed our check, as it did no better between like cases than predicting no change. On Si its +1/0 levels were on average 0.31 eV too low (28%), and its 0/−1 levels 0.13 eV too high (12%). On SiC those of a C adatom over a second-layer C, which may not be the measured centre, were 2.01 eV too high (62%). On the hollow site, which was tried afterwards, its +1/0 level was 0.43 eV too low (13%), and its 0/−1 level 0.92 eV too high (28%). Against 46 measured levels of main-group defects in bulk crystals, placed in the middle of such stacks' channels, HSE06 gave a value for 43, and was 0.13 eV off on average (7% of the gap). That missed our marks, but beat predicting no change between like cases. Against 24 measured levels of transition metals placed likewise, HSE06 was 0.18 eV off on average (13% of the gap). That passed our check. Against 9 measured levels in insulators, which are less surely assigned, HSE06 gave a value for 7, and was 0.54 eV off on average (8% of the insulator's calculated gap), mostly too low. That missed our marks, but beat predicting no change between like cases. Against 36 measured valence offsets at insulators, HSE06 was 0.73 eV off on average (36% of their size), mostly too low. That missed our marks, but beat predicting no change between like cases. HSE06's isotropic hyperfine couplings were a median of 22% from 9 measured ones. That missed our marks, but beat predicting no change between like cases. This stack's HSE06 barrier for holes from amorphous Si₃N₄ into GaN, at its (0001) face, is 0.10 eV (23%) over the median of 4 laboratories' measurements, which span 1.6 eV. This stack's HSE06 barrier for holes from GaN into amorphous Si₃N₄, at its (000-1) face, is 0.51 eV (11% of the latter layer's calculated gap) under the median of 2 laboratories' measurements. At the nitride's K centre (a dangling bond on Si with three N behind it), HSE06 had the neutral's spin on that Si, as measured, at 6 of 6 sites, and the measured negative U at 2 of 6 sites (with no value at 1). The mean of its two levels was 1.22 eV too low (27% of the gap). This is no independent check. A 4×4 k-mesh moved r²SCAN's formation energies of seven defects by up to 0.03 eV (about 1%) in a stack on Si that is 12 Å wide, and a Si vacancy's by 0.18 eV (about 5%) in one of 11 Å. The search for forms had one round unless the method says two, and it can miss a lower one, above all in a glass. After one round, a harder search put some charge over 0.1 eV lower in r²SCAN in 18 of 70 random defects, by 0.55 eV on average (19% of those formation energies) and up to 1.3. After two, a third round did so in 8 of 50 others, by 0.47 eV on average (23% of those formation energies) and up to 1.0. A state with fewer than two unpaired electrons had our DFT code's light search for lower electronic states, and its standard one lowered none of 180 such states. In 139 defects, VASP's r²SCAN levels on the same structures differed by 0.02 eV on average (0.8% of the first layer's HSE06 gap). In 73 cases drawn at random, a wider search from another seed found a passivated form over 0.1 eV lower in r²SCAN for 21, by up to 3.44 eV (74% of its binding energy). In 69 cases, VASP's r²SCAN binding energy on the same structures differed by 0.03 eV on average (0.5%).", "notes": ["In HSE06's charge +4 the passivant has left the vacancy's neighbours, and bonds only to N253. That charge's energies and levels are those of the open vacancy with the passivant beside it.", "In HSE06's charge +3 the passivant has left the vacancy's neighbours, and bonds only to N253. That charge's energies and levels are those of the open vacancy with the passivant beside it.", "In HSE06's charge +2 the passivant has left the vacancy's neighbours, and bonds only to N243. That charge's energies and levels are those of the open vacancy with the passivant beside it.", "In HSE06's charge +1 the passivant has left the vacancy's neighbours, and bonds only to N253. The vacancy has itself moved or spread, so that charge's energies and levels include a rearrangement.", "In HSE06's charge 0 the passivant has left the vacancy's neighbours, and bonds only to N253. The vacancy has itself moved or spread, so that charge's energies and levels include a rearrangement.", "In HSE06's charge −1 the passivant has left the vacancy's neighbours, and bonds only to N253. The vacancy has itself moved or spread, so that charge's energies and levels include a rearrangement.", "In HSE06's charge −2 the passivant has left the vacancy's neighbours, and bonds only to N253. The vacancy has itself moved or spread, so that charge's energies and levels include a rearrangement.", "The lone interstitial: In HSE06's charge +1 it brings the new bonds N5–Ga50 and N65–H293.", "Where a charge has rebonded, that goes into its binding and reaction energies too.", "In HSE06 the valence band of amorphous Si₃N₄ reaches into the gap of GaN, to 0.54 eV, so a level or a Fermi level under that lies in that band.", "At a level outside the gap of GaN, one of the two charges would in time give its carrier to those bands. It stays at the defect here, since this thin cell's gap is wider or its own atoms hold it.", "Bare: In HSE06's charge −1 and −3 the form given has rebonded, so that the defect left the site at which it was made, or spread into the glass. A level to a charge that stayed includes that rearrangement, which needn't be undone when the carrier returns.", "With the passivant: In HSE06's charge +1, 0, −1 and −2 the form given has rebonded, so that the defect left the site at which it was made, or spread into the glass. A level to a charge that stayed includes that rearrangement, which needn't be undone when the carrier returns.", "With the passivant: The defect may have further levels in its own layer's wider gap, since a charge whose orbital lies in the bands of GaN can't be kept on it here.", "With the passivant: A level within about 1 eV of an edge of amorphous Si₃N₄ may be that of a carrier which the glass traps by itself, beside the defect.", "With the passivant: In charge +4 it lies 1.7 Å into the amorphous Si₃N₄ from interface 1, the Ga face, (0001), of GaN under Si₃N₄.", "With the passivant: In charge +3 it lies 1.6 Å into the amorphous Si₃N₄ from interface 1, the Ga face, (0001), of GaN under Si₃N₄.", "With the passivant: In charge +2 it lies 1.3 Å into the amorphous Si₃N₄ from interface 1, the Ga face, (0001), of GaN under Si₃N₄.", "With the passivant: In charge +1 it lies 1.5 Å into the amorphous Si₃N₄ from interface 1, the Ga face, (0001), of GaN under Si₃N₄.", "With the passivant: In charge 0 it lies 1.4 Å into the amorphous Si₃N₄ from interface 1, the Ga face, (0001), of GaN under Si₃N₄.", "With the passivant: In charge −1 it lies 1.4 Å into the amorphous Si₃N₄ from interface 1, the Ga face, (0001), of GaN under Si₃N₄.", "With the passivant: In charge −2 it lies 1.6 Å into the amorphous Si₃N₄ from interface 1, the Ga face, (0001), of GaN under Si₃N₄."], "conventions": "Edges, levels and orbitals count from each functional's own valence edge of GaN, where that layer comes nearest to the bare defect, though a lone interstitial inside that layer counts from the edge at its own place. A built-in field makes that edge vary with depth, which moves any energy that changes the charge. A binding energy is what it takes to remove the passivant, and a reaction energy is negative where passivation gives energy off. An energy at an edge or at mid-gap has the Fermi level there in GaN, and each defect in its lowest held charge. Atoms keep their numbers in the clean stack, added ones follow those, and z runs across the layers. Each near atom is at its periodic image nearest the defect, so a bond may cross the cell's edge. An IAO charge is an atom's charge in our DFT code's intrinsic atomic orbitals.", "band_edges_eV": {"HSE06": {"GaN": {"valence": 0.0, "conduction": 3.21}, "amorphous Si₃N₄": {"valence": 0.54, "conduction": 4.98}}, "HISS": {"GaN": {"valence": 0.0, "conduction": 4.06}, "amorphous Si₃N₄": {"valence": 0.44, "conduction": 5.71}}, "TASK": {"GaN": {"valence": 0.0, "conduction": 3.11}, "amorphous Si₃N₄": {"valence": 0.62, "conduction": 5.13}}, "r²SCAN": {"GaN": {"valence": 0.0, "conduction": 2.36}, "amorphous Si₃N₄": {"valence": 0.6, "conduction": 4.15}}, "G₀W₀ from HSE06, in the bulk crystal, on HSE06's scale, with no like correction to the defect's levels": {"known_error": "G₀W₀'s edges aren't shown to be better than the hybrids'. It has no vertex terms or vibrations, its gap of Si is 1.41 eV, or 26% over the 1.12 measured at room temperature, and a start from r²SCAN made seven crystals' gaps 6 to 15% narrower.", "GaN": {"valence": -0.8, "conduction": 3.11}}}, "binding_energy_eV": {"against a free H atom": {"with both in charge +3": {"HSE06": 3.44, "HISS": 3.44}, "with both in charge +2": {"HSE06": 4.07, "HISS": 4.06, "r²SCAN": 4.03}, "with both in charge +1": {"HSE06": 2.44, "HISS": 2.54, "r²SCAN": 2.55}, "with both in charge 0": {"HSE06": 3.28, "HISS": 3.38, "r²SCAN": 3.3}, "with both in charge −1": {"HSE06": 2.06, "HISS": 2.09, "r²SCAN": 2.16}, "at the valence edge": {"HSE06": 3.54, "HISS": 3.93, "r²SCAN": 3.89}, "at mid-gap": {"HSE06": 2.83, "HISS": 2.82, "r²SCAN": 2.71}, "at the conduction edge": {"HSE06": 2.25, "HISS": 2.09, "r²SCAN": 2.54}}, "against interstitial H, as found at one place 4.9 Å into the GaN": {"at the valence edge, where HSE06 gives that the charge +1": {"HSE06": -0.17}, "at the conduction edge, where HSE06 gives that the charge +1": {"HSE06": 1.74, "r²SCAN": 1.76}}}, "reaction_energy_at_mid-gap_eV": {"exchanging atoms with H₂ molecules": {"HSE06": -0.56, "HISS": -0.55, "r²SCAN": -0.38}}, "effect on the gap of GaN": {"bare, it has a deep level in the gap, with a charge that has rebonded; with the passivant, it has a deep level in the gap, with a charge that has rebonded, but in charge +2, +1 and 0 the passivant has left the vacancy": ["HSE06", "r²SCAN"], "bare, it has a deep level in the gap, with a charge that has rebonded; with the passivant, it has a deep level in the gap, with a charge that has rebonded, but in charge +4, +2, +1, 0 and −1 the passivant has left the vacancy": ["HISS"], "bare, it has a deep level in the gap, with a charge that has rebonded; with the passivant, it has a deep level in the gap, with a charge that has rebonded, but in charge +2, +1, 0 and −1 the passivant has left the vacancy": ["TASK"]}, "lowest_held_charges_as_the_Fermi_level_rises_through_that_gap": {"bare": {"HSE06": ["+3", "+1", "−1"], "HISS": ["+3", "+1", "−1"], "TASK": ["+1", "−1"], "r²SCAN": ["+1", "−1"]}, "passivated": {"HSE06": ["+2", "+1", "0"], "HISS": ["+4", "+2", "+1", "0", "−1"], "TASK": ["+2", "+1", "0", "−1"], "r²SCAN": ["+2", "+1", "0"]}}, "charge_transition_levels_eV": {"bare": {"+3/+2, which are never the lowest together in HSE06": {"HSE06": 0.53, "HISS": 0.94, "TASK": 0.04, "r²SCAN": -0.06}, "+3/+1": {"HSE06": 0.44, "HISS": 0.86, "TASK": -0.08, "r²SCAN": -0.1}, "+2/+1, which are never the lowest together in HSE06": {"HSE06": 0.36, "HISS": 0.78, "TASK": -0.2, "r²SCAN": -0.14}, "+1/0, which are never the lowest together in HSE06": {"HSE06": 3.02, "HISS": 3.54, "TASK": 2.6, "r²SCAN": 2.36}, "+1/−1": {"HSE06": 2.6, "HISS": 3.06, "TASK": 2.18, "r²SCAN": 1.98}, "0/−1, which are never the lowest together in HSE06": {"HSE06": 2.17, "HISS": 2.59, "TASK": 1.76, "r²SCAN": 1.6}, "−1/−3": {"HSE06": 3.93, "HISS": 4.33, "TASK": 3.53, "r²SCAN": 3.28}}, "passivated": {"+4/+3, which are never the lowest together in HSE06": {"HSE06": 0.1, "HISS": 0.5, "TASK": -0.42}, "+4/+2": {"HSE06": 0.0, "HISS": 0.41, "TASK": -0.53}, "+3/+2, which are never the lowest together in HSE06": {"HSE06": -0.1, "HISS": 0.32, "TASK": -0.64}, "+2/+1": {"HSE06": 1.99, "HISS": 2.31, "TASK": 1.6, "r²SCAN": 1.35}, "+1/0": {"HSE06": 2.17, "HISS": 2.7, "TASK": 1.7, "r²SCAN": 1.61}, "0/−1": {"HSE06": 3.39, "HISS": 3.87, "TASK": 3.07, "r²SCAN": 2.74}, "−1/−2": {"HSE06": 3.63, "HISS": 4.08, "TASK": 3.18, "r²SCAN": 3.03}}}, "agreement_of_the_functionals": {"spread_of_the_binding_energy_at_mid-gap": "0.12 eV, or 4% of HSE06's binding energy", "all_give_the_reaction_with_the_elements_one_sign": true}, "bare_at_mid-gap_in_HSE06": [{"charge": "+1", "net_spin_moment_mu_B": 0, "atoms": [{"atom": "Ga118", "bonds_angstrom": {"N102": 1.932, "N101": 1.938, "N104": 1.939}, "bond_angles_degrees": [109.3, 109.6, 111.1], "iao_charge": 0.65, "iao_charge_in_the_clean_stack": 0.85}, {"atom": "Ga147", "bonds_angstrom": {"N238": 1.904, "N131": 1.925, "N134": 1.932}, "bond_angles_degrees": [104.8, 112.1, 114.0], "iao_charge": 0.66, "iao_charge_in_the_clean_stack": 0.84}, {"atom": "Ga146", "bonds_angstrom": {"N243": 1.911, "N128": 1.919, "N130": 1.941}, "bond_angles_degrees": [107.3, 107.9, 117.5], "iao_charge": 0.71, "iao_charge_in_the_clean_stack": 0.86}, {"atom": "Ga149", "bonds_angstrom": {"N253": 1.868, "N135": 1.902, "N123": 1.912}, "bond_angles_degrees": [108.9, 113.0, 116.9], "iao_charge": 0.76, "iao_charge_in_the_clean_stack": 0.84}], "distances_across_the_defect_angstrom": {"Ga118–Ga147": 3.03, "Ga147–Ga146": 3.06, "Ga118–Ga146": 3.09, "Ga118–Ga149": 3.25, "Ga147–Ga149": 3.25, "Ga146–Ga149": 3.33}, "largest_move_of_a_host_atom_angstrom": {"within 5 Å": 0.14, "beyond": 0.04}, "localised_orbitals": [{"eV": -0.24, "spin": "both", "filling": 1.0, "share_on_the_near_atoms": 0.43, "largest_shares": {"Ga118": 0.07, "Ga147": 0.06, "Ga146": 0.06, "N238": 0.04}}, {"eV": 3.4, "spin": "both", "filling": 0.0, "share_on_the_near_atoms": 0.63, "largest_shares": {"Ga149": 0.17, "Ga146": 0.12, "N135": 0.06, "Ga147": 0.05}}, {"eV": 4.0, "spin": "both", "filling": 0.0, "share_on_the_near_atoms": 0.73, "largest_shares": {"Ga147": 0.21, "Ga146": 0.1, "Ga149": 0.09, "Ga118": 0.07}}, {"eV": 4.21, "spin": "both", "filling": 0.0, "share_on_the_near_atoms": 0.61, "largest_shares": {"Ga118": 0.2, "Ga146": 0.09, "Ga147": 0.06, "N104": 0.04}}], "included_correction_for_periodic_images_eV": 0.11}], "passivated_in_HSE06": [{"charge": "+4", "net_spin_moment_mu_B": 0, "atoms": [{"atom": "H293", "bonds_angstrom": {"N253": 1.029}, "iao_charge": 0.32}], "new_bonds_angstrom": {"N253–H293": 1.03}, "largest_move_of_a_host_atom_angstrom": {"within 5 Å": 0.49, "beyond": 0.49}, "localised_orbitals": [{"eV": 1.03, "spin": "both", "filling": 0.0, "share_on_the_near_atoms": 0.27, "largest_shares": {"Ga149": 0.16, "Ga146": 0.14, "Ga147": 0.14, "Ga118": 0.09}}], "included_correction_for_periodic_images_eV": 1.7}, {"charge": "+3", "net_spin_moment_mu_B": 1, "atoms": [{"atom": "H293", "bonds_angstrom": {"N253": 1.026}, "iao_charge": 0.32}], "new_bonds_angstrom": {"N253–H293": 1.03}, "largest_move_of_a_host_atom_angstrom": {"within 5 Å": 0.2, "beyond": 0.26}, "hirshfeld_spins": {"Ga149": 0.17, "Ga147": 0.14, "Ga146": 0.13, "Ga118": 0.1}, "hyperfine_couplings_MHz": [{"atom": "Ga149", "isotope": "Ga-69", "isotropic": 185.1, "principal_values": [146.1, 146.8, 262.4]}, {"atom": "Ga146", "isotope": "Ga-69", "isotropic": 42.0, "principal_values": [17.3, 18.6, 90.2]}, {"atom": "Ga147", "isotope": "Ga-69", "isotropic": 27.1, "principal_values": [0.4, 2.0, 79.1]}, {"atom": "Ga118", "isotope": "Ga-69", "isotropic": -46.8, "principal_values": [-62.8, -62.7, -15.1]}], "included_correction_for_periodic_images_eV": 0.97}, {"charge": "+2", "net_spin_moment_mu_B": 0, "atoms": [{"atom": "H293", "bonds_angstrom": {"N243": 1.032}, "iao_charge": 0.31}], "new_bonds_angstrom": {"N243–H293": 1.03}, "largest_move_of_a_host_atom_angstrom": {"within 5 Å": 0.23, "beyond": 0.11}, "included_correction_for_periodic_images_eV": 0.45, "near_atoms_angstrom": {"N253": [-0.25, -1.06, -0.25], "Ga149": [0.01, -0.91, -2.09], "Si198": [-1.82, -1.34, 0.33], "Si211": [1.03, -2.03, 0.44], "H156": [-0.91, 2.13, 0.65], "N242": [0.43, 1.79, 1.83], "N262": [-1.77, -0.97, 2.01], "N240": [2.8, 0.96, 0.12], "N155": [-1.65, 2.61, 0.09], "Si229": [2.13, 1.75, 1.41], "N275": [0.83, -2.07, 2.16], "Ga150": [-1.11, 2.17, -1.96], "Ga142": [2.22, 1.27, -1.82], "N276": [2.62, -1.72, -0.11], "N238": [-3.26, -0.6, -0.29], "Si225": [-0.43, -1.26, 3.07], "N243": [-2.16, -3.05, -0.26], "H293": [-3.15, -3.25, -0.04]}}, {"charge": "+1", "net_spin_moment_mu_B": 1, "atoms": [{"atom": "H293", "bonds_angstrom": {"N253": 1.023}, "iao_charge": 0.31}, {"atom": "Ga150", "bonds_angstrom": {"N129": 1.942, "N134": 1.976, "N155": 2.159}, "bond_angles_degrees": [103.3, 106.3, 107.2], "iao_charge": 0.56, "iao_charge_in_the_clean_stack": 0.89}, {"atom": "Ga120", "bonds_angstrom": {"N97": 1.942, "N104": 1.947, "N105": 1.95, "Ga149": 2.726}, "bond_angles_degrees": [78.6, 107.4, 109.7, 109.8, 122.8, 123.0], "iao_charge": 0.64, "iao_charge_in_the_clean_stack": 0.85}, {"atom": "N135", "bonds_angstrom": {"Ga147": 1.929, "Ga118": 1.932, "Ga146": 1.936, "Ga149": 1.96}, "bond_angles_degrees": [105.5, 106.1, 107.8, 109.9, 110.7, 116.8], "iao_charge": -0.86, "iao_charge_in_the_clean_stack": -0.83}, {"atom": "Ga142", "bonds_angstrom": {"N121": 1.925, "N126": 1.926, "N240": 1.971}, "bond_angles_degrees": [101.9, 110.4, 124.8], "iao_charge": 0.8, "iao_charge_in_the_clean_stack": 0.89}], "new_bonds_angstrom": {"Ga118–N135": 1.93, "Ga120–Ga149": 2.73, "N135–Ga146": 1.94, "N135–Ga147": 1.93, "N253–H293": 1.02}, "broken_bonds_angstrom": {"Ga120–N135": 3.54, "N135–Ga142": 5.18, "N135–Ga150": 3.85}, "largest_move_of_a_host_atom_angstrom": {"within 5 Å": 3.22, "beyond": 0.14}, "hirshfeld_spins": {"Ga150": 0.29, "Ga120": 0.14, "Ga149": 0.08, "Ga142": 0.06}, "hyperfine_couplings_MHz": [{"atom": "Ga150", "isotope": "Ga-69", "isotropic": 1990.5, "principal_values": [1930.7, 1934.3, 2106.6]}, {"atom": "Ga120", "isotope": "Ga-69", "isotropic": 683.2, "principal_values": [639.6, 641.7, 768.4]}, {"atom": "Ga149", "isotope": "Ga-69", "isotropic": 225.2, "principal_values": [194.5, 207.2, 274.0]}, {"atom": "Ga142", "isotope": "Ga-69", "isotropic": 119.1, "principal_values": [110.1, 112.6, 134.5]}], "localised_orbitals": [{"eV": 1.47, "spin": "up", "filling": 1.0, "share_on_the_near_atoms": 0.51, "largest_shares": {"Ga150": 0.23, "Ga120": 0.14, "Ga149": 0.1, "Ga142": 0.05}}, {"eV": 2.76, "spin": "down", "filling": 0.0, "share_on_the_near_atoms": 0.52, "largest_shares": {"Ga150": 0.18, "Ga120": 0.14, "Ga142": 0.12, "Ga149": 0.09}}, {"eV": 3.16, "spin": "up", "filling": 0.0, "share_on_the_near_atoms": 0.6, "largest_shares": {"Ga142": 0.31, "Ga150": 0.12, "Ga149": 0.06, "N126": 0.06}}], "included_correction_for_periodic_images_eV": 0.12}, {"charge": "0", "net_spin_moment_mu_B": 0, "atoms": [{"atom": "H293", "bonds_angstrom": {"N253": 1.024}, "iao_charge": 0.31}, {"atom": "Ga120", "bonds_angstrom": {"N97": 1.976, "N104": 1.978, "N105": 1.979, "Ga149": 2.561}, "bond_angles_degrees": [79.8, 103.2, 108.4, 108.5, 125.5, 125.6], "iao_charge": 0.56, "iao_charge_in_the_clean_stack": 0.85}, {"atom": "N135", "bonds_angstrom": {"Ga146": 1.917, "Ga118": 1.928, "Ga147": 1.934, "Ga149": 1.963}, "bond_angles_degrees": [101.4, 107.8, 109.2, 109.2, 111.5, 117.7], "iao_charge": -0.87, "iao_charge_in_the_clean_stack": -0.83}, {"atom": "Ga142", "bonds_angstrom": {"N121": 1.981, "N126": 2.046, "N240": 2.061}, "bond_angles_degrees": [93.9, 101.0, 119.7], "iao_charge": 0.61, "iao_charge_in_the_clean_stack": 0.89}, {"atom": "Ga150", "bonds_angstrom": {"N129": 1.963, "N134": 2.092, "N155": 2.22}, "bond_angles_degrees": [96.9, 100.6, 105.4], "iao_charge": 0.49, "iao_charge_in_the_clean_stack": 0.89}], "new_bonds_angstrom": {"Ga118–N135": 1.93, "Ga120–Ga149": 2.56, "N135–Ga146": 1.92, "N135–Ga147": 1.93, "N253–H293": 1.02}, "broken_bonds_angstrom": {"Ga120–N135": 3.5, "N135–Ga142": 5.06, "N135–Ga150": 3.95}, "largest_move_of_a_host_atom_angstrom": {"within 5 Å": 3.28, "beyond": 0.2}, "localised_orbitals": [{"eV": 1.61, "spin": "both", "filling": 1.0, "share_on_the_near_atoms": 0.5, "largest_shares": {"Ga150": 0.16, "Ga120": 0.14, "Ga149": 0.12, "Ga142": 0.11}}, {"eV": 3.73, "spin": "both", "filling": 0.0, "share_on_the_near_atoms": 0.55, "largest_shares": {"Ga142": 0.21, "Ga150": 0.18, "N134": 0.06, "N126": 0.05}}], "included_correction_for_periodic_images_eV": -0.01}, {"charge": "−1", "net_spin_moment_mu_B": 1, "atoms": [{"atom": "H293", "bonds_angstrom": {"N253": 1.025}, "iao_charge": 0.32}, {"atom": "Ga142", "bonds_angstrom": {"N121": 2.049, "N126": 2.057, "N240": 2.153}, "bond_angles_degrees": [94.6, 100.9, 114.0], "iao_charge": 0.47, "iao_charge_in_the_clean_stack": 0.89}, {"atom": "Ga120", "bonds_angstrom": {"N104": 1.987, "N97": 1.987, "N105": 1.993, "Ga149": 2.529}, "bond_angles_degrees": [83.5, 103.9, 107.6, 107.8, 124.0, 125.1], "iao_charge": 0.55, "iao_charge_in_the_clean_stack": 0.85}, {"atom": "N135", "bonds_angstrom": {"Ga118": 1.921, "Ga146": 1.922, "Ga147": 1.93, "Ga149": 2.028}, "bond_angles_degrees": [103.0, 106.9, 107.4, 108.1, 110.7, 120.6], "iao_charge": -0.87, "iao_charge_in_the_clean_stack": -0.83}, {"atom": "Ga150", "bonds_angstrom": {"N129": 2.022, "N134": 2.09, "N155": 2.334}, "bond_angles_degrees": [98.6, 100.3, 100.4], "iao_charge": 0.37, "iao_charge_in_the_clean_stack": 0.89}], "new_bonds_angstrom": {"Ga118–N135": 1.92, "Ga120–Ga149": 2.53, "N135–Ga146": 1.92, "N135–Ga147": 1.93, "N253–H293": 1.02}, "broken_bonds_angstrom": {"Ga120–N135": 3.48, "N135–Ga142": 4.92, "N135–Ga150": 3.75}, "largest_move_of_a_host_atom_angstrom": {"within 5 Å": 3.22, "beyond": 0.2}, "hirshfeld_spins": {"Ga142": 0.25, "Ga150": 0.18, "Ga149": 0.09, "N134": 0.07}, "hyperfine_couplings_MHz": [{"atom": "Ga142", "isotope": "Ga-69", "isotropic": 2821.8, "principal_values": [2775.8, 2781.1, 2908.3]}, {"atom": "Ga150", "isotope": "Ga-69", "isotropic": 2220.6, "principal_values": [2183.9, 2203.3, 2274.6]}, {"atom": "Ga149", "isotope": "Ga-69", "isotropic": -41.6, "principal_values": [-60.7, -48.4, -15.8]}, {"atom": "N134", "isotope": "N-14", "isotropic": 43.9, "principal_values": [40.4, 40.5, 50.8]}], "localised_orbitals": [{"eV": 2.16, "spin": "up", "filling": 1.0, "share_on_the_near_atoms": 0.49, "largest_shares": {"Ga120": 0.16, "Ga150": 0.15, "Ga149": 0.11, "Ga142": 0.11}}, {"eV": 2.39, "spin": "down", "filling": 1.0, "share_on_the_near_atoms": 0.51, "largest_shares": {"Ga150": 0.18, "Ga120": 0.15, "Ga142": 0.11, "Ga149": 0.09}}, {"eV": 2.98, "spin": "up", "filling": 1.0, "share_on_the_near_atoms": 0.61, "largest_shares": {"Ga142": 0.23, "Ga150": 0.19, "Ga149": 0.07, "N134": 0.07}}, {"eV": 4.14, "spin": "down", "filling": 0.0, "share_on_the_near_atoms": 0.49, "largest_shares": {"Ga142": 0.19, "Ga150": 0.14, "Ga149": 0.06, "N134": 0.05}}], "included_correction_for_periodic_images_eV": 0.1}, {"charge": "−2", "net_spin_moment_mu_B": 0, "atoms": [{"atom": "H293", "bonds_angstrom": {"N253": 1.022}, "iao_charge": 0.31}, {"atom": "Ga120", "bonds_angstrom": {"N104": 1.99, "N97": 2.012, "N105": 2.016, "Ga149": 2.48}, "bond_angles_degrees": [94.8, 104.4, 106.2, 107.2, 119.4, 122.6], "iao_charge": 0.52, "iao_charge_in_the_clean_stack": 0.85}, {"atom": "N135", "bonds_angstrom": {"Ga118": 1.892, "Ga147": 1.897, "Ga146": 1.903}, "bond_angles_degrees": [106.8, 107.5, 110.4], "iao_charge": -0.89, "iao_charge_in_the_clean_stack": -0.83}, {"atom": "N123", "bonds_angstrom": {"Ga148": 1.883, "Ga108": 1.895, "Ga141": 1.903}, "bond_angles_degrees": [105.3, 108.5, 114.4], "iao_charge": -0.88, "iao_charge_in_the_clean_stack": -0.87}, {"atom": "Ga149", "bonds_angstrom": {"N253": 2.236, "Ga120": 2.48, "Ga142": 2.486, "Ga150": 2.518}, "bond_angles_degrees": [81.9, 85.6, 87.7, 94.6, 96.2, 176.9], "iao_charge": 0.14, "iao_charge_in_the_clean_stack": 0.84}, {"atom": "Ga142", "bonds_angstrom": {"N126": 2.021, "N121": 2.096, "N240": 2.182, "Ga149": 2.486}, "bond_angles_degrees": [97.3, 99.2, 102.4, 110.5, 119.5, 121.7], "iao_charge": 0.46, "iao_charge_in_the_clean_stack": 0.89}, {"atom": "Ga150", "bonds_angstrom": {"N134": 2.018, "N129": 2.034, "Ga149": 2.518}, "bond_angles_degrees": [101.7, 103.9, 126.6], "iao_charge": 0.41, "iao_charge_in_the_clean_stack": 0.89}], "new_bonds_angstrom": {"Ga118–N135": 1.89, "Ga120–Ga149": 2.48, "N135–Ga146": 1.9, "N135–Ga147": 1.9, "Ga142–Ga149": 2.49, "Ga149–Ga150": 2.52, "N253–H293": 1.02}, "broken_bonds_angstrom": {"Ga120–N135": 3.47, "N123–Ga149": 2.37, "N135–Ga142": 4.85, "N135–Ga149": 2.37, "N135–Ga150": 3.61}, "largest_move_of_a_host_atom_angstrom": {"within 5 Å": 3.18, "beyond": 0.18}, "localised_orbitals": [{"eV": 2.78, "spin": "both", "filling": 1.0, "share_on_the_near_atoms": 0.47, "largest_shares": {"Ga120": 0.21, "Ga149": 0.14, "Ga150": 0.13, "Ga142": 0.07}}, {"eV": 2.99, "spin": "both", "filling": 1.0, "share_on_the_near_atoms": 0.59, "largest_shares": {"Ga142": 0.2, "Ga150": 0.16, "Ga149": 0.15, "N134": 0.07}}], "included_correction_for_periodic_images_eV": 0.44}], "hydrogen's_vibrations_in_r²SCAN": {"charge": "+2", "stretches_with_only_that_bond's_atoms_moving_per_cm": [{"bond": "N243–H293", "length_angstrom": 1.033, "with_H": {"harmonic": 3163, "anharmonic_fundamental": 2928}, "with_D": {"harmonic": 2311, "anharmonic_fundamental": 2186}}], "harmonic_modes_of_its_H_with_all_other_atoms_held_per_cm": [948, 1177, 3064], "their_zero_point_energy_eV": {"H": 0.322, "D": 0.228}}, "higher_forms_with_the_passivant": {"charge +4": {"HSE06": [{"eV_higher": 0.19, "net_spin_moment_mu_B": 0, "new_bonds_angstrom": {"N243–H293": 1.03}}, {"eV_higher": 0.83, "net_spin_moment_mu_B": 0, "new_bonds_angstrom": {"N238–H293": 1.03}}, {"eV_higher": 1.26, "net_spin_moment_mu_B": 0, "new_bonds_angstrom": {"N73–Ga118": 2.22, "N104–H293": 1.02}, "broken_bonds_angstrom": {"Ga89–N104": 2.83}}]}, "charge +2": {"r²SCAN": [{"eV_higher": 0.58, "net_spin_moment_mu_B": 0, "new_bonds_angstrom": {"N238–H293": 1.02}}, {"eV_higher": 0.67, "net_spin_moment_mu_B": 0}, {"eV_higher": 2.12, "net_spin_moment_mu_B": 0, "new_bonds_angstrom": {"N104–H293": 1.02, "Ga108–H293": 1.84}, "broken_bonds_angstrom": {"N104–Ga108": 2.65}}]}}, "charges_tried_and_not_held_with_the_passivant": {"r²SCAN": {"−3": "an electron lay in the stack's own empty states, wholly or in part", "−4": "an electron lay in the stack's own empty states, wholly or in part"}}, "run_times": ["r²SCAN relaxation in our DFT code, 75 runs (291 to 293 atoms): 60 to 1,066 s each on 16 vCPUs (AMD EPYC, AMD EPYC 9755, Intel Xeon).", "search of the defect's forms with the learned potential PET-MAD, 6 runs (291 to 293 atoms): 272 to 725 s each on 16 vCPUs (AMD EPYC, Intel Xeon).", "r²SCAN single point with a search for lower states in our DFT code, 10 runs (291 to 293 atoms): 124 to 730 s each on 16 vCPUs (AMD EPYC, Intel Xeon).", "r²SCAN rough single points on the proposed forms in our DFT code, 19 runs (291 to 293 atoms): 34 to 339 s each on 16 vCPUs (AMD EPYC, AMD EPYC 9755, AMD EPYC 9R45, Intel Xeon).", "relaxations with a learned potential, and not DFT, 27 runs (291 to 293 atoms): 4 to 16 s each on one shared H100.", "HSE06 relaxation in our DFT code, 4 runs (291 to 292 atoms): 368 to 636 s each on 16 vCPUs (AMD EPYC, Intel Xeon).", "HSE06 single point with a search for lower states in our DFT code (292 atoms): 599 s on 32 vCPUs (AMD EPYC).", "HSE06 relaxation in our DFT code, 2 runs (291 atoms): 644 to 842 s each on 32 vCPUs (Intel Xeon).", "HSE06 relaxation in our DFT code (291 atoms): 27 s on one H200.", "HSE06 single point with a search for lower states in our DFT code, 5 runs (291 atoms): 36 to 47 s each on one H200.", "r²SCAN single point with a search for lower states in our DFT code, 14 runs (291 to 292 atoms): 12 to 24 s each on one H100.", "r²SCAN relaxation in our DFT code, 44 runs (291 to 293 atoms): 11 to 44 s each on one H100.", "HSE06 relaxation in our DFT code, 21 runs (291 to 293 atoms): 17 to 59 s each on one H100.", "HSE06 single point with a search for lower states in our DFT code, 16 runs (291 to 293 atoms): 38 to 73 s each on one H100.", "HISS single point with a search for lower states in our DFT code, 4 runs (291 atoms): 49 to 59 s each on one H200.", "HISS single point with a search for lower states in our DFT code (292 atoms): 620 s on 32 vCPUs (AMD EPYC).", "HISS single point with a search for lower states in our DFT code, 9 runs (291 to 292 atoms): 52 to 86 s each on one H100.", "TASK single point with a search for lower states in our DFT code, 5 runs (291 to 292 atoms): 135 to 681 s each on 16 vCPUs (AMD EPYC, Intel Xeon).", "TASK single point with a search for lower states in our DFT code, 9 runs (291 to 292 atoms): 13 to 20 s each on one H100.", "r²SCAN displacements of hydrogen in our DFT code (292 atoms): 734 s on 16 vCPUs (AMD EPYC 9755)."]}